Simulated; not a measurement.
{"formula": "CsTb2Ag3Se5", "space_group": "Cmcm", "property": "band gap", "method": {"name": "HSE06, without phonons or spin–orbit coupling", "program": "our DFT code", "known_error": "In our tests on 80 compounds of Cu or Ag, HSE06 missed the measured gap by 0.35 eV on average, and was usually too narrow."}, "notes": ["Real 4f levels can lie within the gap, and absorb light below it.", "The remaining notes are on the crystal's structure and ground state.", "Tb is calculated as trivalent, with its 4f electrons held in the core, so their moment and levels are left out. Its PAW file is pslibrary's, regenerated with an added f projector that was set by agreement with VASP."], "values": {"band_gap_eV": 2.06, "gap_type": "direct", "valence_top_at": "Γ", "conduction_bottom_at": "Γ", "least_direct_gap_eV": 2.06}, "structure": {"cell": {"a": 4.266, "b": 15.398, "c": 17.423}, "sites": [["Cs", "4c", 0, 0.0605, 0.25], ["Ag", "4c", 0, 0.3434, 0.25], ["Ag", "8f", 0, 0.4178, 0.5405], ["Tb", "8f", 0, 0.1932, 0.5954], ["Se", "4c", 0, 0.7458, 0.25], ["Se", "8f", 0, 0.1807, 0.0698], ["Se", "8f", 0, 0.4316, 0.1168]], "relaxed_in": "r²SCAN+rVV10", "starting_structure": "a measured one from the Crystallography Open Database"}, "ground_state": {"method": "r²SCAN+rVV10", "program": "our DFT code", "energy_above_hull_meV_per_atom": 0, "band_gap_eV": 1.56, "magnetic_order_without_4f_moments": "none"}, "run_times": {"this_property": ["Our DFT code, HSE06 single point with band energies (22 atoms, 20 k-points, bands at 2 k-points): 4.2 min on 32 vCPUs (AMD EPYC)."]}}